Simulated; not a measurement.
{"material": "A free film of polar orthorhombic (Pca2₁) ZrO2 with (101) faces, 8 layers of cations thick, at its crystal's own lattice, with 1 × (O added as a peroxide) on each face of the cell", "series": ["A free film of polar orthorhombic (Pca2₁) ZrO2 with (101) faces, 8 layers of cations thick, at its crystal's own lattice, with both faces ended alike. What changes is the ending.", "A free film of a compound in the phase polar orthorhombic (Pca2₁) with (101) faces, 8 layers of cations thick, at its crystal's own lattice, with 1 × (O added as a peroxide) on each face of the cell. What changes is the compound.", "A free film of ZrO2 with faces that come from the fluorite cube's {110}, 8 layers of cations thick, at its crystal's own lattice, with 1 × (O added as a peroxide) on each face of the cell. What changes is the phase and its face.", "A free film of polar orthorhombic (Pca2₁) ZrO2 with (101) faces, 8 layers of cations thick, at its crystal's own lattice, with n × (O added as a peroxide) on each face of the cell. What changes is the number n."], "method": "Plane-wave PAW DFT in VASP 6.6.1, with static nuclei and a 600 eV cutoff, on a neutral periodic film of Zr16O34 with 14 Å of vacuum and a dipole correction. It was cut from the crystal's r²SCAN+rVV10 structure (indexed on a cell of 5.273, 5.062 and 5.085 Å at 90.0°, 90.0° and 90.0°), with a face of 5.062 × 7.325 Å at 90.0°. Energies are on a 2×1 k-mesh that is shifted off Γ. Levels are on a 2×2 one with Γ, which can miss a band's edge, and so are HSE06's energies, as differences from r²SCAN+rVV10's. One-shot HSE06 is HSE06's energy and levels on r²SCAN+rVV10's orbitals, without self-consistency. There is no vibrational energy, substrate or electrode. The learned potential PET-MAD, with an electrostatic term of ours, relaxed 1174 arrangements of a face on 2 cuts of the crystal, with the inside held, and then 86 whole films. It also relaxed 9 starts made from the forms that like films take at another thickness or strain, in a smaller cell or in a like compound. With steps from PET-MAD, r²SCAN+rVV10 relaxed 6 structures, and this is the lowest that keeps the phase. The others ended -0.35, -0.42, -1.24, -1.24 and -1.24 eV from it. No larger cell was searched, and no other phase unless this film or a like one fell into it. Every atom was free, with no symmetry. The other functionals' values are single points on that structure and on its crystal's. By our own marks, a film keeps its phase if at most a twentieth of its middle layers' bonds break, as few are new, and as vectors they lie within 0.35 Å of the crystal's on average. A bond that moves by over 1.2 Å counts as broken.", "known_errors": ["We have no measured energy for this sort of ending.", "The crystals' ionisation energies in HSE06, one-shot or self-consistent, against 9 from photoemission on oxides and GaN: 7% off on average (our mark is 10%), and 3 are too large in size; the changes between them are 71% off (mark 50%), and 24 of 27 go the right way. This missed our marks.", "A search with twice the effort, from another seed, found a lower form, by over 0.02 J/m², in 3 of 34 films with an ending or moved ions that keep their phase. The largest gain was 0.09 J/m², or 8% of their mean surface energy.", "The records give the forms so found, but a film with no such start may have missed as much.", "In PBEsol, Quantum ESPRESSO's energies for each area differ from VASP's by 1.1% on average, in 82 of our bare films.", "On average over the 319 of our bare ZrO2 films that had both, one-shot HSE06 differs from self-consistent HSE06 by 0.2% in the energy for each area, +0.05 eV (+0.6%) in the ionisation energy and +0.12 eV (+2.4%) in the gap."], "doubts": ["Some of these results are doubtful; see the notes after them."], "thickness_at_the_crystal's_density_nm": 1.46, "r²SCAN+rVV10_phase": "Of the 81 bonds that its middle has as cut, it has broken 1, and it has made 0 new. As vectors they lie 0.23 Å from the crystal's. The coordination there is 6.2. So it keeps its phase. It is only metastable, as another film that was found lies 1.24 eV a cell (78 meV per cation) lower in r²SCAN+rVV10, at the same lattice. Of the 81 bonds that that one's middle has as cut, it has broken 1, and it has made 9 new. As vectors they lie 0.48 Å from the crystal's. The coordination there is 6.8. So it has left its phase, as it was cut. Of the compound's crystals that we calculated, each turned and strained to fit, the nearest to its middle is tetragonal (P4₂/nmc), with the atoms a root-mean-square 0.21 Å off, and the next is cubic P-43m (the rhombohedral R3m phase before any strain), at 0.26 Å. That is no close fit.", "energies": {"about": "The film's energy over that of its crystal and the gases, for the area of its two faces, so it's their mean. The cell takes up 1 O2, as free molecules at 0 K.", "excess_energy_J_per_m2": {"r²SCAN+rVV10": 2.117, "r²SCAN": 1.892, "PBEsol": 1.758, "LDA": 1.929, "one-shot HSE06": 1.817, "HSE06": 1.811, "spread_as_percent_of_the_main_value": 17}, "the_compound's_usual_phase": "monoclinic (P2₁/c)", "the_film's_energy_over_that_phase's_crystal_and_the_gases_meV_per_cation": {"r²SCAN+rVV10": 647.1, "r²SCAN": 597.5, "PBEsol": 561.0, "LDA": 598.3, "one-shot HSE06": 588.0, "HSE06": 586.6}, "its_own_crystal's_part_of_that_meV_per_cation": {"r²SCAN+rVV10": 34.8, "r²SCAN": 50.0, "PBEsol": 52.3, "LDA": 40.1, "one-shot HSE06": 62.4, "HSE06": 62.7}, "coverage": "2.70 × (O added as a peroxide) per nm²", "energy_of_the_change_from_the_bare_film_eV": {"for": "each (O added as a peroxide)", "r²SCAN+rVV10": -0.061, "r²SCAN": -0.02, "PBEsol": -0.059, "LDA": -0.216, "one-shot HSE06": 0.085, "HSE06": 0.077, "methods_agree_on_the_sign": "no"}}, "r²SCAN+rVV10_stress": {"about": "The film's stress beyond its crystal's, as the mean of its two faces. It's positive where a face would shrink, and x is along the cell's first axis.", "excess_stress_N_per_m": {"xx": -1.15, "yy": 4.09, "xy": 0.02}}, "r²SCAN+rVV10_polarisation": {"the_crystal's_bound_charge_by_formal_charges": "0.91 e on each face of the cell (39 μC/cm²), positive on the bottom", "cations'_mean_shift_against_the_anions_along_x_y_and_the_normal_A": {"in_the_crystal": [0.0, -0.201, -0.208], "in_the_film's_middle": [0.015, -0.132, -0.058]}, "about_that_shift": "The film's is the crystal's, plus the mean change in each middle cation's offset from the centre of the 8 anions that are its nearest in the unstrained crystal.", "that_shift_in_the_middle_along_the_crystal's_as_percent_of_it": 46}, "levels_eV": {"the_top's_vacuum_over_the_bottom's": {"r²SCAN+rVV10": 2.87, "r²SCAN": 2.92, "PBEsol": 2.64, "LDA": 2.66, "HSE06": 3.09}, "about_the_edges": "Against the vacuum beside each face. The film's own edges are its last filled and first empty levels, wherever in the film they lie. The crystal's edges are those of the bulk, placed by the mean potential at the middle layers' cations, so they leave out surface states and confinement.", "the_film's_own_edges": {"r²SCAN+rVV10": {"top": {"ionisation_energy": 6.81, "electron_affinity": 5.17}, "bottom": {"ionisation_energy": 3.93, "electron_affinity": 2.3}, "gap": 1.63}, "one-shot HSE06": {"top": {"ionisation_energy": 7.67, "electron_affinity": 4.68}, "bottom": {"ionisation_energy": 4.8, "electron_affinity": 1.81}, "gap": 2.99}, "HSE06": {"top": {"ionisation_energy": 7.67, "electron_affinity": 4.95}, "bottom": {"ionisation_energy": 4.59, "electron_affinity": 1.86}, "gap": 2.73}}, "the_crystal's_edges": {"r²SCAN+rVV10": {"top": {"ionisation_energy": 8.71, "electron_affinity": 4.33}, "bottom": {"ionisation_energy": 5.84, "electron_affinity": 1.45}, "gap": 4.38}, "one-shot HSE06": {"top": {"ionisation_energy": 9.46, "electron_affinity": 3.85}, "bottom": {"ionisation_energy": 6.58, "electron_affinity": 0.98}, "gap": 5.6}, "HSE06": {"top": {"ionisation_energy": 9.56, "electron_affinity": 4.06}, "bottom": {"ionisation_energy": 6.47, "electron_affinity": 0.97}, "gap": 5.5}}, "change_in_the_crystal's_ionisation_energy_from_the_bare_film_as_the_faces'_mean": {"r²SCAN+rVV10": 0.48, "one-shot HSE06": 0.49, "HSE06": 0.53, "methods_agree_on_the_sign": "yes"}, "a_triplet's_energy_over_this_state_in_r²SCAN+rVV10": "about 3.4. "}, "r²SCAN+rVV10_structure": {"about": "Coordinations are Hoppe's effective ones, with their weighted bond lengths. An anion's charge is Bader's, with its hydrogens'. A face's anions are those down to 1.2 Å under its outer layer of cations.", "space_group_within_0.05_A": "P1", "its_cut_leaves_two_like_faces": false, "the_crystal": {"coordination": 6.8, "bond_A": 2.148, "bader_charge_e": 2.68, "anions": ["4 O on 3 cations at 2.12 Å, -1.33 e", "4 O on 4 cations at 2.19 Å, -1.35 e"]}, "layers_of_cations_from_the_top": {"coordination": [5.5, 6.0, 6.3, 6.2, 6.2, 6.4, 6.1, 5.3], "bond_A": [2.109, 2.111, 2.138, 2.126, 2.125, 2.138, 2.123, 2.086], "bader_charge_e": [2.61, 2.66, 2.69, 2.68, 2.68, 2.68, 2.67, 2.6]}, "spacings_between_them_A": [1.62, 1.944, 1.885, 1.838, 1.876, 1.899, 1.746], "their_changes_from_the_crystal's_percent": [-11.5, 6.2, 3.0, 0.4, 2.5, 3.8, -4.6], "each_face's_anions_and_any_foreign_ones_inside": {"top": ["3 O on 3 cations at 2.15 Å, -1.29 e", "1 O of a peroxide on 1 cation at 2.00 Å, -0.57 e", "1 O of a peroxide on 2 cations at 2.24 Å, -0.70 e"], "bottom": ["1 O on 2 cations at 2.01 Å, -1.26 e", "2 O on 3 cations at 2.13 Å, -1.33 e", "2 O of a peroxide on 2 cations at 2.26 Å, -0.70 e"]}, "cell_A": [[5.062, 0.0, 0.0], [0.0, 7.325, 0.0], [0.0, 0.0, 30.1]], "fractional_positions": {"O": "0.7442 0.8762 0.7671; 0.9083 0.9864 0.7366; 0.4636 0.4575 0.7174; 0.9416 0.5229 0.7072; 0.4676 0.0151 0.6997; 0.0141 0.2116 0.6655; 0.4536 0.7191 0.6508; 0.9465 0.8182 0.6496; 0.5027 0.2752 0.6424; 0.9674 0.4856 0.6064; 0.5292 0.9835 0.5902; 0.0422 0.0808 0.5824; 0.5059 0.5223 0.5764; 0.0483 0.7445 0.5458; 0.4837 0.2403 0.5279; 0.9609 0.3461 0.5213; 0.5207 0.7831 0.5181; 0.9523 0.0049 0.4847; 0.5279 0.5002 0.4651; 0.0527 0.6139 0.4591; 0.4788 0.0418 0.4567; 0.0638 0.2653 0.4244; 0.4734 0.7664 0.4044; 0.9454 0.8859 0.3987; 0.5291 0.2926 0.3922; 0.9353 0.5262 0.3652; 0.5282 0.0184 0.3379; 0.4586 0.5610 0.3350; 0.0455 0.1475 0.3332; 0.0603 0.8017 0.3055; 0.9153 0.4519 0.2775; 0.4330 0.2879 0.2761; 0.5465 0.8187 0.2648; 0.3231 0.8034 0.2329", "Zr": "0.7141 0.7554 0.7077; 0.7031 0.2420 0.7058; 0.2221 0.4849 0.6621; 0.2612 0.0001 0.6437; 0.7471 0.7357 0.5915; 0.7395 0.2700 0.5851; 0.2608 0.0001 0.5290; 0.2696 0.5255 0.5224; 0.7484 0.2562 0.4682; 0.7369 0.7853 0.4611; 0.2662 0.5113 0.4061; 0.2746 0.0499 0.3985; 0.7519 0.7679 0.3481; 0.7251 0.3136 0.3303; 0.2793 0.0295 0.2852; 0.2527 0.5683 0.2772"}}, "notes_on_the_results": {"doubts": ["By formal charges, the crystal's polarisation and any moved ions leave over 11 μC/cm² on each face. So its energy and stress include those of the field and the changed polarisation throughout it, and aren't its faces' own.", "Any faces with which it leaves its phase are passed over, so its faces needn't be those that it has at other thicknesses.", "The bare film that its change counts from is only metastable, 0.24 J/m² over one that has left the phase, in r²SCAN+rVV10.", "No barrier towards the lower film was calculated, so this one may only rest on a shoulder on the way there."]}, "run_times": ["a crystal's r²SCAN+rVV10 relaxation in VASP, with steps from PET-MAD, 10 runs (12 to 24 atoms): 274 to 1,537 s each on 16 vCPUs (AMD EPYC, Intel Xeon).", "a search of the faces with the learned potential PET-MAD, 6 runs (48 to 50 atoms): 233 to 697 s each on 16 vCPUs (AMD EPYC, Intel Xeon).", "a film's r²SCAN+rVV10 relaxation in VASP, with steps from PET-MAD, 16 runs (48 to 50 atoms): 327 to 2,257 s each on 16 vCPUs (AMD EPYC, Intel Xeon).", "relaxations with the learned potential PET-MAD, 8 runs (48 to 50 atoms): 39 to 98 s each on 8 vCPUs (AMD EPYC, Intel Xeon).", "a film's single points in VASP, in r²SCAN+rVV10, r²SCAN, PBEsol and the LDA, with Bader's charges by critic2, 2 runs (48 to 50 atoms): 707 to 730 s each on 16 vCPUs (AMD EPYC).", "a film's r²SCAN+rVV10 single point in VASP, as a triplet (50 atoms): 1,413 s on 16 vCPUs (AMD EPYC).", "a film's one-shot HSE06 single point in VASP, after one in r²SCAN+rVV10, 2 runs (48 to 50 atoms): 800 to 880 s each on 16 vCPUs (AMD EPYC).", "a film's HSE06 single point in VASP, after one in r²SCAN+rVV10, 2 runs (48 to 50 atoms): 4,817 to 5,659 s each on 32 vCPUs (AMD EPYC, Intel Xeon).", "a crystal's single points in VASP, in r²SCAN+rVV10, r²SCAN, PBEsol and the LDA, with Bader's charges by critic2 (12 atoms): 180 s on 8 vCPUs (AMD EPYC).", "a crystal's one-shot HSE06 single point in VASP, after one in r²SCAN+rVV10, 3 runs (12 atoms): 143 to 197 s each on 8 vCPUs (AMD EPYC, Intel Xeon).", "a crystal's HSE06 single point in VASP, after one in r²SCAN+rVV10, 3 runs (12 atoms): 1,148 to 1,358 s each on 32 vCPUs (AMD EPYC).", "a crystal's single points in VASP, in r²SCAN+rVV10, r²SCAN, PBEsol and the LDA, with Bader's charges by critic2, 2 runs (12 atoms): 179 to 240 s each on 16 vCPUs (AMD EPYC).", "a crystal's r²SCAN+rVV10 relaxation in VASP, with steps from PET-MAD, 2 runs (12 atoms): 330 to 446 s each on 8 vCPUs (Intel Xeon).", "a molecule's r²SCAN+rVV10 relaxation in VASP, with steps from PET-MAD, and its single points in the other functionals (2 atoms): 832 s on 16 vCPUs (AMD EPYC)."]}